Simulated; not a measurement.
{"step": "SiHI3* → SiI3* + H*", "face": "NbSi₂(10-12)", "about": "Part of a network of reactions for the thermal atomic layer deposition of NbSi2 on itself. The slab was cut from the crystal at rev-vdW-DF2's lattice (a = 4.810, c = 6.607 Å), and is 7.6 Å thick, with its lowest 52% of atoms held and Si outermost. In rev-vdW-DF2 it had the lowest surface energy, by only 1 to 3%, of 24 endings of 6 low-index faces that aren't polar, each in its smallest cell, at chemical potentials midway between those of the film's equilibria with its two neighbouring solids. In rev-vdW-DF2's tests of this slab with Cl, CO and an adatom, a finer k-mesh than the energies' moved an energy of adsorption by up to 0.006 eV (0.5%), a wider cell (where the site was the same) by 0.01 eV (1.0%), and more held layers by 0.03 eV (2.5%), where the percentages are of those energies' mean size.", "method": "Plane-wave PAW DFT in our DFT code. rev-vdW-DF2 made the structures and vibrations, from starts that learned potentials proposed, and r²SCAN+rVV10, optB88-vdW and RPBE are single points on those structures. optB88-vdW is close kin to rev-vdW-DF2, so their agreement shows little, and RPBE has no dispersion, so it binds large fragments too weakly. A star marks what is adsorbed. Each fragment is alone in its cell on a clean face, where a film that grows is crowded and rough. Energies are electronic, with no zero-point energy unless they say so. The slab is Nb27Si60, with its lowest 45 atoms held, in a cell of 1.53 nm² by 25 Å, with a dipole correction. Its k-mesh is 2×2 shifted for structures and 3×3 shifted for energies, which are extrapolated from a Gaussian smearing of 0.2 eV. Each energy had a search for lower electronic states. rev-vdW-DF2's also tested for a magnet, and the other methods have spin only where it found one. Wavenumbers are with the slab held still, so by the reduced mass the stretch of a bond to one of its atoms is too low, by up to about half where that atom is much the lighter. Reactants and products are each at their lowest found, and apart, from runs that aren't among those timed here. For a metal complex that any cycle doses, a whole silane, H2, O2, O3 and N2O, that is only among the forms in which it lands from the gas. Free molecules and solids were relaxed in rev-vdW-DF2 too, in cells and meshes of their own, and each method has one cutoff for them and the slab. Atoms count as bonded within 1.22 times the sum of their covalent radii plus 0.1 Å, and hollows of different stacking aren't told apart.", "search": "The learned potential PET-MAD began 36 scans and 80 guesses with the bonds half made, and refined the lowest. Another learned potential climbed from 32 copies of the lowest tops. DFT tried 3 of the lowest paths, and a lower one may exist. Moves between sites and conformers are taken to be faster than the step. One calculator jumped between all these structures, which is the likely cause of any warning on its trajectory's energy.", "known_errors": ["Against 15 barriers of small molecules on Ru, Rh, Ir and NiAl, derived from measurements (three are those of functionals that match molecular beams, one of them RPBE), the mean absolute error was 0.41 eV (46% of the mean size) in rev-vdW-DF2, 0.50 (55%) in r²SCAN+rVV10, 0.35 (39%) in optB88-vdW and 0.16 (18%) in RPBE. On average rev-vdW-DF2 put the 7 from the gas 0.56 eV (77%) too low, the 5 splittings on the surface 0.29 eV (31%) too low and the 3 recombinations 0.28 eV (22%) too high. In rev-vdW-DF2, 29 differences between them of over 0.2 eV (0.87 on average) were 58% off, and 86% had the right sign. So rev-vdW-DF2 missed our pass mark (0.2 eV and 25%, with differences under 50% off and 85% right in sign). RPBE met it. Trends between faces are barely tested. No measured case had a halogen, a precursor or a large ligand, or was on Mo or a silicide.", "A random 162 steps were searched again on PET-MAD alone, about three times as hard and from another seed. In rev-vdW-DF2 its top was over 0.1 eV lower (about 14% of a typical barrier) in 24, and that much higher in 11. Only 10 of the lower ones were converged saddles that lead to the products, and those were at most 0.5 eV lower.", "As a test of the program alone, VASP made r²SCAN+rVV10 single points on the same structures for 1099 steps of smaller fragments without spin. Its barriers differed from our DFT code's by a mean 0.004 eV (0.6% of their mean size), and by at most 0.03."], "outcome": "On the lowest proposed path DFT couldn't converge this step's saddle, so the barrier is only an estimate, which may be too high or too low. The top is no stationary point: DFT relaxed it with its reacting coordinates held where PET-MAD's path was highest, and with springs on any other bond within the adsorbate that was about to part. ", "reaction_energy_eV": {"rev-vdW-DF2": -0.34, "r²SCAN+rVV10": -0.3, "optB88-vdW": -0.39, "RPBE": -0.64, "range": "0.34 eV, 81% of their mean size (0.09 eV without RPBE)", "signs": "agree"}, "in_rev-vdW-DF2": {"apart": {"SiHI3*": "I to 1 Nb (×2); Si to 1 Si; I to 2 Nb and 1 Si", "H*": "H to 1 Nb and 1 Si", "SiI3*": "I to 1 Nb and 1 Si; Si to 1 Nb"}, "at_the_top": {"bonds_to_the_slab_Å": {"I1–Nb(s)": [3.13], "Si2–Si(s)": [2.35], "I4–Nb(s)": [3.05], "I5–Si(s)": [2.9], "I5–Nb(s)": [2.99]}, "own_bonds_Å": {"I1–Si2": 2.61, "Si2–H3": 1.5, "Si2–I4": 2.64, "Si2–I5": 3.0}, "bader_charge_e": -0.71, "bader_charges_e": {"I1": -0.36, "Si2": 1.07, "H3": -0.6, "I4": -0.42, "I5": -0.4}, "work_function_eV": {"clean": 4.98, "with_it": 4.68}, "d_band_centre_of_the_bonded_atoms_when_clean_eV": 0.63, "largest_move_of_a_slab_atom_Å": 0.22, "wavenumbers_cm-1": "42i 27 34 41 58 65 70 80 91 177 205 271 445 689 2048", "structure_Å": "I1 0.00 0.00 2.39; Si2 0.00 2.60 2.16; H3 -0.48 3.34 3.37; I4 2.51 3.41 2.36; I5 -2.95 2.50 1.69; Nb(s) -0.66 -0.36 -0.65; Si(s) 0.20 2.13 -0.13; Nb(s) 2.59 3.24 -0.68; Nb(s) -2.12 2.57 -1.18; Si(s) -4.57 1.42 -0.47"}}, "run_times": ["a search for a fragment's poses with the learned potential PET-MAD (92 atoms): 594 s on 16 vCPUs (AMD EPYC).", "a search for a step's saddles with the learned potential PET-MAD (92 atoms): 6,311 s on 16 vCPUs (Intel Xeon).", "rev-vdW-DF2 search for a saddle and its ends in our DFT code, with the learned potential PET-MAD choosing the steps (92 atoms): 1,242 s on 16 vCPUs (AMD EPYC).", "rev-vdW-DF2 relaxation of a slab in our DFT code (87 atoms): 33 s on 16 vCPUs (AMD EPYC).", "rev-vdW-DF2 single point on a slab in our DFT code, with a search for lower electronic states, 3 runs (87 to 92 atoms): 16 to 308 s each on 16 vCPUs (AMD EPYC, Intel Xeon).", "r²SCAN+rVV10 single point on a slab in our DFT code, with a search for lower electronic states, 2 runs (87 to 92 atoms): 89 to 248 s each on 16 vCPUs (AMD EPYC, Intel Xeon).", "optB88-vdW single point on a slab in our DFT code, with a search for lower electronic states, 2 runs (87 to 92 atoms): 48 to 63 s each on 16 vCPUs (AMD EPYC, Intel Xeon).", "RPBE single point on a slab in our DFT code, with a search for lower electronic states, 2 runs (87 to 92 atoms): 24 to 101 s each on 16 vCPUs (AMD EPYC).", "searches for saddles and their ends with a learned potential, and not DFT (92 atoms): 8 s on one shared H100.", "rev-vdW-DF2 force constants of an adsorbate by finite differences in our DFT code (92 atoms): 1,433 s on 16 vCPUs (Intel Xeon)."]}